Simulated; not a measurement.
{"formula": "K3ScSb2Se6", "space_group": "C2/m", "property": "spin–orbit splittings at the band edges", "method": {"name": "r²SCAN with spin–orbit coupling", "program": "dft", "known_error": "In our tests on 11 semiconductors with no atom heavier than tellurium, r²SCAN's split-off energies were typically 5% under the measured ones (in Carrier and Wei, arXiv:cond-mat/0403409), while its gaps are usually too narrow, and its spin splittings have had only one test against measurement (Sakano et al., arXiv:1205.3005)."}, "notes": ["The bands, and so the gap, were made self-consistent with spin–orbit coupling, with no atom moved.", "The crystal has an inversion, which with time reversal keeps every level twofold, so no band's spins are split.", "Coordinates of k are in the reciprocal axes of the conventional cell.", "The remaining notes are on the crystal's structure and ground state.", "The gap in r²SCAN+rVV10 is typically 20 to 30% too narrow, by our tests."], "structure": {"cell": {"a": 7.153, "b": 12.386, "c": 7.893, "beta": 107.6}, "sites": [["K", "2a", 0, 0, 0], ["K", "4g", 0, 0.3283, 0], ["Sc", "2d", 0, 0.5, 0.5], ["Sb", "4h", 0, 0.1661, 0.5], ["Se", "4i", 0.2493, 0, 0.7053], ["Se", "8j", 0.2275, 0.3403, 0.7034]], "relaxed_in": "r²SCAN+rVV10", "starting_structure": "a calculated one from the Alexandria database"}, "values": {"r²SCAN_gap_without_the_coupling_eV": 1.55, "r²SCAN_gap_with_the_coupling_eV": 1.49, "valence_top_at": "zone-boundary point k = (0.5, 0.5, 0)", "conduction_bottom_at": "zone-boundary point k = (0, 0, 0.5)", "valence_spin_splitting_meV": 0, "valence_spin_splitting_coefficient_α_eV_Å": 0, "conduction_spin_splitting_meV": 0, "conduction_spin_splitting_coefficient_α_eV_Å": 0}, "ground_state": {"method": "r²SCAN+rVV10", "program": "dft", "energy_above_hull_meV_per_atom": 13, "magnetic_order": "none"}, "notes_on_the_results": {"notes": ["Without the coupling, neither edge is a threefold level that lies clear of the other bands, so no split-off energy is given."]}, "run_times": {"this_property": ["r²SCAN single point, 2 runs (12 atoms): 6 s (30 k-points) and 12 s (135 k-points) on 4 vCPUs (AMD EPYC).", "r²SCAN single point with band energies, 2 runs (12 atoms, 30 k-points): 9 s (bands at 52 k-points) and 18 s (bands at 78 k-points) on 16 vCPUs (Intel Xeon).", "r²SCAN+SOC single point with band energies (12 atoms, 30 k-points, with a search for the band edges over many further k-points): 33 s on 16 vCPUs (Intel Xeon).", "Together these used 17 vCPU-minutes."]}}